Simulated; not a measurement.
{"formula": "Rh4CuIn3", "space_group": "P4/mmm", "property": "relaxed structure and formation energy", "method": {"name": "r²SCAN", "program": "dft", "known_error": "On alloys and other crystals with few anions or none in our tests, it missed measured formation enthalpies by 0.05 eV per atom and volumes by 1.5% on average. Its competing phases and elements may have used one too. Put on one zero, their energies agreed within 0.13 meV per atom in nine of ten, but about one magnetic run in fifty ended in another state."}, "notes": ["A learned potential took the relaxation's first steps, and DFT finished it. No distortion of lower symmetry was looked for, except any that an order of spins or orbitals brings, so the crystal may be unstable against one.", "The hull is built from a list of measured and predicted phases of these elements, in the same method. Most of those were relaxed by a learned potential and then loosely by DFT, which in a few left the potential's cell as it was.", "In our tests the cohesive energies of 22 transition metals missed by 0.4 eV per atom on average, and a compound carries its elements' errors in proportion.", "The states at the Fermi level are averaged over about 0.1 eV.", "A label such as In1 counts that element's sites, in the structure's order.", "The formation energy is relative to fcc Rh, fcc Cu and tetragonal In.", "Our list of phases has no other structure of this formula, so none was compared."], "structure": {"cell": {"a": 4.45, "c": 6.267}, "sites": [["Rh", "4i", 0, 0.5, 0.2437], ["Cu", "1a", 0, 0, 0], ["In", "1b", 0, 0, 0.5], ["In", "1c", 0.5, 0.5, 0], ["In", "1d", 0.5, 0.5, 0.5]], "relaxed_in": "r²SCAN", "before_relaxation": {"source": "a calculated one from the Alexandria database", "space_group": "P4/mmm", "cell": {"a": 4.507, "c": 6.336}, "sites": [["Rh", "4i", 0, 0.5, 0.2433], ["Cu", "1a", 0, 0, 0], ["In", "1b", 0, 0, 0.5], ["In", "1c", 0.5, 0.5, 0], ["In", "1d", 0.5, 0.5, 0.5]]}}, "values": {"formation_energy_eV_per_atom": -0.391, "energy_above_hull_meV_per_atom": 11, "cohesive_energy_eV_per_atom": 4.5, "band_gap_eV": 0.0, "states_at_fermi_level_per_eV_per_atom": 0.41, "unenhanced_sommerfeld_coefficient_mJ_per_K2_per_mol_of_atoms": 0.96, "density_g_per_cm3": 10.97, "volume_Å3_per_atom": 15.52, "magnetic_order": "none", "dimensions_of_bonding": 3, "is_polar": false, "nearest_neighbours_Å": {"Rh–Cu": 2.7, "Rh–In": 2.7}, "neighbours": {"Rh": "2 Cu at 2.70 Å, 6 In (2 at 2.70 and 4 at 2.74 Å) and 6 Rh (1 at 3.05, 4 at 3.15 and 1 at 3.21 Å)", "Cu": "8 Rh at 2.70 Å and 6 In (2 at 3.13 and 4 at 3.15 Å)", "In1": "8 Rh at 2.74 Å, 2 Cu at 3.13 Å and 4 In at 3.15 Å", "In2": "8 Rh at 2.70 Å, 2 In at 3.13 Å and 4 Cu at 3.15 Å", "In3": "8 Rh at 2.74 Å and 6 In (2 at 3.13 and 4 at 3.15 Å)"}, "lowest_mixture_of_other_formulas": [{"formula": "Rh6CuIn5", "space_group": "Cmmm", "share_of_atoms": 0.9, "formation_energy_eV_per_atom": -0.448, "structure_is_from": "Alexandria"}, {"formula": "Cu", "share_of_atoms": 0.05}, {"formula": "Rh", "share_of_atoms": 0.05}], "energy_above_that_mixture_meV_per_atom": 11}, "notes_on_the_results": {"notes": ["The relaxed crystal is itself among the listed phases, one from Alexandria.", "No lower state came from starting with parallel spins."]}, "run_times": {"relaxation_and_ground_state": ["The learned potential PET-MAD, first guess at the structure, which DFT may not use (8 atoms): 10 s on 4 vCPUs (Intel Xeon).", "r²SCAN single point, 5 runs (8 atoms): from 9 s (256 k-points, light settings) to 18 s (256 k-points, spin-polarised, light settings) on 4 vCPUs, summing to 66 s.", "r²SCAN relaxation (8 atoms, 294 k-points, 5 steps): 18 s on 4 vCPUs (AMD EPYC).", "r²SCAN single point with band energies (8 atoms, 392 k-points, bands at 186 k-points): 18 s on 4 vCPUs (AMD EPYC).", "Together these used 7.5 vCPU-minutes."]}}